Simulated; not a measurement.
{"formula": "C5H7N2O3PZn", "space_group": "P2_1/c", "property": "refractive index and optical absorption", "method": {"name": "r²SCAN+rVV10 by independent particles, moved to HSE06's gap, without excitons, local fields, phonons or spin–orbit coupling", "program": "dft", "known_error": "In our tests on 54 crystals with direct gaps over 1.2 eV, it missed the refractive index measured below the gap by 3% on average, while Abbe numbers were about a quarter too high, and absorption near the edge was often only half the measured."}, "notes": ["Local fields would lower the index and the absorption most for light polarised perpendicular to its layers. In our tests on four layered semiconductors, that index less the one within the layers was 0.2 to 0.6 too high, so a large birefringence may be half the real one, and a small one many times too small or of the wrong sign.", "The remaining notes are on the crystal's structure and ground state.", "The gap in r²SCAN+rVV10 is typically 20 to 30% too narrow, by our tests."], "values": {"refractive_index_at_long_wavelengths": 1.75, "electronic_permittivity": 3.06, "refractive_index_at_589_nm": 1.79, "refractive_index_at_589_nm_by_polarisation": {"at 34° from c": 1.65, "along b": 1.76, "at 56° from a": 1.95}, "birefringence_at_long_wavelengths": 0.262, "birefringence_at_589_nm": 0.3, "abbe_number": 23, "onset_of_direct_absorption_at_1_per_μm_eV": 4.06, "onset_above_band_gap_eV": 0.03, "onset_of_direct_absorption_at_10_per_μm_eV": 4.32, "direct_absorption_at_589_nm_per_μm": 0, "efficiency_of_an_ideal_solar_cell_0.5_μm_thick_by_direct_absorption_percent": 0.0}, "structure": {"cell": {"a": 11.097, "b": 6.963, "c": 10.226, "beta": 111.78}, "sites": [["Zn", "4e", 0.1277, 0.0329, 0.2071], ["C", "4e", 0.2458, 0.6637, 0.1599], ["C", "4e", 0.3467, 0.5266, 0.1944], ["C", "4e", 0.3643, 0.6629, 0.862], ["C", "4e", 0.4562, 0.5512, 0.3127], ["C", "4e", 0.4658, 0.7096, 0.4006], ["P", "4e", 0.1494, 0.122, 0.9083], ["O", "4e", 0.0378, 0.0372, 0.7848], ["O", "4e", 0.1099, 0.165, 0.0342], ["O", "4e", 0.208, 0.199, 0.3688], ["N", "4e", 0.1412, 0.6459, 0.0405], ["N", "4e", 0.2567, 0.6817, 0.744], ["H", "4e", 0.0582, 0.7216, 0.0232], ["H", "4e", 0.1307, 0.5203, -0.012], ["H", "4e", 0.2498, -0.0146, 0.953], ["H", "4e", 0.3343, 0.096, 0.6257], ["H", "4e", 0.3655, 0.537, 0.9247], ["H", "4e", 0.4498, 0.2323, 0.0043], ["H", "4e", 0.4661, 0.5534, 0.6613]], "relaxed_in": "r²SCAN+rVV10", "starting_structure": "a measured one from the Crystallography Open Database"}, "ground_state": {"method": "r²SCAN+rVV10", "program": "dft", "energy_above_hull_meV_per_atom": 146, "magnetic_order": "none"}, "notes_on_the_results": {"notes": ["Every transition is moved up by 0.81 eV, which makes the least direct gap 4.05 eV, as in HSE06. That is also its band gap, to within 0.02 eV.", "The transition across r²SCAN+rVV10's least direct gap, at Γ, is weak: its Kane energy 2|p|²/m is 0.17 eV, as a mean over polarisations. The first transition at that point whose mean Kane energy is 1 eV or more lies 0.41 eV higher.", "Some polarisation reaches 1 per μm at 4.05 eV, and at 4.26 eV all of them do, a spread of 0.22 eV. The first polarisation lies at 9° from c and the last at 4° from a, 81° apart.", "Up to 11 eV, the mean ε₂, smoothed by 0.1 eV, has 5 peaks, of which the lowest in energy and the most prominent are 3.5 at 4.5 eV, 3.6 at 5.5 eV, 1.5 at 6.5 eV and 2.2 at 7.6 eV.", "The onsets share the error of HSE06's gap. In our tests on crystals other than halides to which it gave 4 to 6 eV, HSE06 missed 14 measured band gaps by 0.4 eV on average, nearly always too narrow, and 28 edges of absorption by as much, either way.", "The remaining notes are on the crystal's structure and ground state.", "Its volume ends 6% smaller than in the measured structure from which it began. The calculation leaves out thermal and zero-point expansion."]}, "run_times": {"this_property": ["HSE06 single point with band energies (76 atoms, 12 k-points, bands at 6 k-points): 42 s on 32 vCPUs (AMD EPYC).", "r²SCAN+rVV10 single point with independent-particle optics (76 atoms, 24 k-points, 12-point k-mesh for the optics, 324 bands, k·p interpolation between the k-points): 46 s on 16 vCPUs (AMD EPYC).", "r²SCAN+rVV10 single point with independent-particle optics (76 atoms, 24 k-points, 1 k-point for the optics, 105 empty bands): 38 s on 16 vCPUs (AMD EPYC).", "Together these used 45 vCPU-minutes."]}}